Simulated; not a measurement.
{"formula": "Zr3Cu2Zn4", "space_group": "Cccm", "property": "relaxed structure and formation energy", "method": {"name": "r²SCAN", "program": "dft", "known_error": "On alloys and other crystals with few anions or none in our tests, it missed measured formation enthalpies by 0.05 eV per atom and volumes by 1.5% on average. Its competing phases and elements may have used any of our builds. Put on one zero, their energies agreed within 0.13 meV per atom in nine of ten, but about one magnetic run in fifty ended in another state."}, "notes": ["A learned potential took the relaxation's first steps, and DFT finished it. No distortion of lower symmetry was looked for, except any that an order of spins or orbitals brings, so the crystal may be unstable against one.", "The hull is built from a list of measured and predicted phases of these elements, in the same method. Most of those were relaxed by a learned potential and then loosely by DFT, which in a few left the potential's cell as it was.", "In our tests the cohesive energies of 22 transition metals missed by 0.4 eV per atom on average, and a compound carries its elements' errors in proportion.", "The states at the Fermi level are averaged over about 0.1 eV.", "A label such as Zr1 counts that element's sites, in the structure's order.", "The formation energy is relative to ω-Zr (lower in r²SCAN than its usual form), fcc Cu and hcp Zn."], "caution": "Some of these results are doubtful; see the notes after them.", "values": {"formation_energy_eV_per_atom": -0.255, "energy_above_hull_meV_per_atom": 65, "cohesive_energy_eV_per_atom": 3.67, "band_gap_eV": 0.0, "states_at_fermi_level_per_eV_per_atom": 0.73, "unenhanced_sommerfeld_coefficient_mJ_per_K2_per_mol_of_atoms": 1.73, "density_g_per_cm3": 7.42, "volume_Å3_per_atom": 16.48, "magnetic_order": "ferrimagnetic", "kind_of_order_is_decided_in_this_method": false, "net_moment_μB_per_formula_unit": 0.2, "dimensions_of_bonding": 3, "is_polar": false, "nearest_neighbours_Å": {"Cu–Zn": 2.45, "Zn–Zn": 2.45, "Zr–Cu": 2.88, "Zr–Zn": 2.89}, "neighbours": {"Zr1": "8 Zn (4 at 2.91 and 4 at 2.93 Å), 4 Cu at 2.92 Å and 2 Zr at 3.11 Å", "Zr2": "4 Cu (2 at 2.88 and 2 at 2.91 Å), 8 Zn at 2.89 to 2.98 Å and 2 Zr at 3.11 Å", "Cu": "4 Zn (1 at 2.45, 1 at 2.48 and 2 at 3.11 Å), 1 Cu at 2.47 Å and 6 Zr (2 at 2.88, 2 at 2.91 and 2 at 2.92 Å)", "Zn1": "4 Zn (1 at 2.45, 1 at 2.48 and 2 at 3.11 Å), 1 Cu at 2.45 Å and 6 Zr (2 at 2.93, 2 at 2.95 and 2 at 2.98 Å)", "Zn2": "3 Cu (1 at 2.48 and 2 at 3.11 Å), 2 Zn at 2.48 and 2.51 Å and 6 Zr (2 at 2.89, 2 at 2.91 and 2 at 2.93 Å)"}, "lowest_mixture_of_other_formulas": [{"formula": "ZrCuZn", "space_group": "P-62m", "share_of_atoms": 0.667, "formation_energy_eV_per_atom": -0.282, "structure_is_from": "Alexandria"}, {"formula": "ZrZn2", "space_group": "Fd-3m", "share_of_atoms": 0.333, "formation_energy_eV_per_atom": -0.374, "structure_is_from": "the Materials Project"}], "energy_above_that_mixture_meV_per_atom": 57}, "structure": {"cell": {"a": 7.414, "b": 12.843, "c": 6.229}, "sites": [["Zr", "4a", 0, 0, 0.25], ["Zr", "8h", 0, 0.3284, 0.25], ["Cu", "8l", 0.1678, 0.1663, 0], ["Zn", "8l", 0.1652, 0.4984, 0], ["Zn", "8l", 0.1662, 0.8349, 0]], "relaxed_in": "r²SCAN", "before_relaxation": {"source": "a calculated one from the Alexandria database", "space_group": "Cccm", "cell": {"a": 7.668, "b": 13.303, "c": 5.865}, "sites": [["Zr", "4a", 0, 0, 0.25], ["Zr", "8h", 0, 0.3285, 0.25], ["Cu", "8l", 0.1684, 0.1662, 0], ["Zn", "8l", 0.1653, 0.4984, 0], ["Zn", "8l", 0.1658, 0.835, 0]]}}, "notes_on_the_results": {"notes": ["The crystal lies 65 meV per atom above another structure of this formula, one from our own calculations in space group P-6. That structure has a formation energy of −0.321 eV per atom and 16.3 Å³ per atom, and is listed with 9 atoms in its primitive cell. On its own mesh of k-points, that structure's gap is zero in r²SCAN.", "The relaxed crystal is itself among the listed phases, one from Alexandria.", "The magnetic order is undecided, since the lowest states are too close to rank with confidence. DFT often gives a metal weak moments that the real one lacks, so this one's may not be real."]}, "run_times": {"relaxation_and_ground_state": ["The learned potential PET-MAD, first guess at the structure, which DFT may not use (18 atoms): 16 s on 4 vCPUs (AMD EPYC).", "r²SCAN single point, 5 runs (18 atoms): from 34 s (120 k-points, light settings) to 63 s (36 k-points, spin-polarised) on 4 vCPUs (Intel Xeon), summing to 3.4 min.", "r²SCAN single point, 35 runs: from 16 s (18 atoms, 120 k-points, spin-polarised, light settings) to 5.4 min (36 atoms, 60 k-points, spin-polarised, light settings) on 16 vCPUs, summing to 55 min.", "r²SCAN relaxation, 3 runs (18 atoms): from 19 s (120 k-points, 5 steps) to 7.8 min (300 k-points, spin-polarised, 8 steps) on 16 vCPUs (Intel Xeon), summing to 11 min.", "r²SCAN single point with band energies (18 atoms, 300 k-points, bands at 137 k-points, spin-polarised): 92 s on 16 vCPUs (Intel Xeon).", "Together these used 18 vCPU-hours."]}}